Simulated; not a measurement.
{"formula": "Sr4PdTl3", "space_group": "P4/mmm", "property": "pair of antisites", "of": {"defect": "Pd and Tl on each other's sites", "charge": 0}, "method": {"name": "r²SCAN supercell, relaxed in a fixed cell", "program": "dft", "known_error": "It wasn't checked against measurement; in our tests larger cells changed it by up to 0.52 eV, and may change it by more where the two atoms aren't neighbours or leave their sites."}, "notes": ["Two nearby atoms of unlike elements, from among Pd, Sr and Tl, were exchanged in an antiferromagnetic supercell of 64 atoms that repeats every 11.2 Å, and all atoms were relaxed in the fixed cell.", "An element's sites are numbered in the order in which the structure lists them.", "The values leave out spin–orbit coupling."], "caution": "The crystal's structure or ground state is in some doubt; see the notes after the results.", "structure": {"cell": {"a": 3.97, "c": 16.024}, "sites": [["Sr", "2g", 0, 0, 0.1108], ["Sr", "2g", 0, 0, 0.3703], ["Pd", "1c", 0.5, 0.5, 0], ["Tl", "1d", 0.5, 0.5, 0.5], ["Tl", "2h", 0.5, 0.5, 0.239]], "relaxed_in": "r²SCAN", "starting_structure": "a calculated one from the Alexandria database"}, "values": {"energy_to_exchange_two_nearby_atoms_eV": 0.45}, "ground_state": {"method": "r²SCAN", "program": "dft", "energy_above_hull_meV_per_atom": 38, "magnetic_order": "antiferromagnetic"}, "notes_on_the_results": {"notes": ["The cheapest pair is Pd–Tl2 (3.83 Å), whose exchange takes 0.45 eV.", "The mean distance to the atoms that were nearest to each site goes from 3.32 to 3.41 Å with Tl on Pd's site (8 Sr) and from 3.53 to 3.46 Å with Pd on Tl2's site (8 Sr and 1 Tl, which end at 3.32 to 4.02 Å). Those atoms are each site's nearest before the swap, and needn't be so afterwards.", "It has a net moment of 0.30 μB.", "A learned potential (PET-OMat) gave DFT its first guess, and found no other low minimum by pushing the atoms around this pair, leaving aside any in which it goes back. Further pairs were relaxed only with that potential, which puts Pd–Sr1 (3.32 Å), Sr1–Tl2 (3.48 Å), Sr2–Tl2 (3.51 Å) and 3 more higher, though it can misrank them.", "The remaining notes are on the crystal's structure and ground state.", "Only some starts reach its moments, and DFT often gives such a metal moments that the real one lacks, so this one's may not be real."]}, "run_times": {"this_property": ["The learned potential PET-OMat, relaxations of a supercell with an antisite pair (64 atoms, 7 defect positions): 56 s on 16 vCPUs (AMD EPYC).", "r²SCAN relaxation in a fixed cell, 2 runs (64 atoms, 12 k-points, spin-polarised, 4 steps): 2.9 to 6.1 min each on 16 vCPUs.", "r²SCAN single point, 4 runs (spin-polarised): from 2.6 min (16 atoms, 300 k-points) to 36 min (64 atoms, 75 k-points) on 16 vCPUs, summing to 50 min.", "r²SCAN single point (16 atoms, 48 k-points, spin-polarised): 2.9 min on 4 vCPUs (Intel Xeon).", "Together these used 16 vCPU-hours.", "Its runs, timed or not, include those on the perfect crystal."]}}